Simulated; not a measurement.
{"formula": "FeIn2Te4", "space_group": "I-42m", "property": "magnetic ground state among collinear orders", "method": {"name": "r²SCAN+rVV10", "program": "dft", "known_error": "On insulators without a U in our tests, it told rightly whether a magnet has a net moment or is an antiferromagnet in 124 of 135, missed measured ordered moments by 0.4 μB on average, and gave an order to 9 of 22 that really have none. Its competing phases and elements may have used any of our builds. Put on one zero, their energies agreed within 0.13 meV per atom in nine of ten, but about one magnetic run in fifty ended in another state."}, "notes": ["The moments are spins alone, and a site's is that within a sphere whose radius is about 0.4 of its atom's shortest bond.", "The values with spin–orbit coupling rest on a further run, with no atom moved and the spins started along c. All the others leave it out.", "Without a U, the gap in r²SCAN+rVV10 of a compound with moments on an open d shell can be several times too narrow."], "caution": "Some of these results are doubtful; see the notes after them.", "structure": {"cell": {"a": 6.184, "c": 12.342}, "sites": [["Fe", "2a", 0, 0, 0], ["In", "4d", 0, 0.5, 0.25], ["Te", "8i", 0.2398, 0.2398, 0.3924]], "relaxed_in": "r²SCAN+rVV10", "starting_structure": "a calculated one from the Alexandria database"}, "values": {"magnetic_order": "antiferromagnetic", "kind_of_order_is_decided_in_this_method": true, "net_moment_μB_per_formula_unit": 0.0, "site_moments_μB": {"Fe": [3.34, -3.34]}, "with_spin_orbit": {"sizes_of_spin_moments_μB": {"Fe": 3.34}}, "without_it_on_the_same_k_points": {"sizes_of_spin_moments_μB": {"Fe": 3.34}}, "list_of_orders": [{"order": "the ground state's order (spins opposed in half of the Fe–Fe pairs at 6.18 Å and half at 7.56 Å)", "energy_meV_per_magnetic_atom": -21}, {"order": "spins opposed in none of the Fe–Fe pairs at 6.18 Å and all at 7.56 Å", "energy_meV_per_magnetic_atom": -15.3}, {"order": "spins opposed in all of the Fe–Fe pairs at 6.18 Å and half at 7.56 Å", "energy_meV_per_magnetic_atom": -8.6}, {"order": "parallel spins", "energy_meV_per_magnetic_atom": 0}]}, "ground_state": {"method": "r²SCAN+rVV10", "program": "dft", "energy_above_hull_meV_per_atom": 28}, "notes_on_the_results": {"notes": ["By their coarse meshes of k-points, the list's energies can be several meV off.", "Spins are opposed in half of the Fe–Fe pairs at 6.18 Å and in half at 7.56 Å. The spins form alternating (101) layers, 5.5 Å apart. With its spins parallel, the net moment is 4.00 μB per formula unit, which counts the spin outside the spheres too.", "This is the lowest state found from five collinear starts. The list's distances and energies, per Fe, are from rougher runs with fewer k-points, on the structure relaxed from parallel spins. With the full k-points, and relaxed only where that promised a gain, this state lies 20 meV per Fe below parallel spins. Relaxing this order promised next to no gain, so its structure is the one to which the parallel start relaxed. The list leaves out the state without moments, which lies at +2344."]}}